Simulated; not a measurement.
{"formula": "LaGeI", "space_group": "P-3m1", "property": "optical response and colour of a metal", "method": {"name": "r²SCAN+rVV10", "program": "dft", "known_error": "In our tests on 21 metals, its reflectance near 633 nm missed the measured one by 4 percentage points in the median, but by 19 to 28 in copper, TiN and AuAl₂, and in an earlier test by 38 in VN."}, "notes": ["The spectrum is that of independent particles, without local fields or spin–orbit coupling. The free electrons' damping isn't calculated, but taken as 0.1 eV. The transitions between bands are smeared by 0.1 eV, and their lifetimes, which would smooth peaks and dips, are left out.", "A reflectance is a flat surface's at normal incidence, and the colour is that of its mirror reflection in daylight. They and ε are means over polarisations. The film is free-standing and has that mean ε, and the sunlight is AM1.5G. The sphere is far smaller than the wavelength, and a value for a range is a mean over photon energy.", "Local fields would change ε most for light polarised perpendicular to its layers. r²SCAN+rVV10 misplaces the f levels of La, so the transitions from or to them are unreliable.", "The lowest plasmon is taken as the first energy at which ε₁ rises through zero with an ε₂ under 2, or under 5 if that zero is sharp. The strongest peak of energy loss can lie far higher. Over 8 eV ε₁ often grazes zero, so the plasmon can be many eV wide, and another zero could have counted. Its energy hasn't been tested against measurement."], "structure": {"cell": {"a": 4.39, "c": 11.65}, "sites": [["La", "2c", 0, 0, 0.1751], ["Ge", "2d", "1/3", "2/3", 0.0103], ["I", "2d", "1/3", "2/3", 0.6444]], "relaxed_in": "r²SCAN+rVV10", "starting_structure": "a calculated one from the Materials Project"}, "values": {"unscreened_plasma_energy_of_free_electrons_eV": 2.79, "least_unscreened_plasma_energy_over_polarisations_eV": 0.4, "polarisation_of_plasmon_and_onset": "across c", "lowest_plasmon_eV": 10.85, "interband_onset_eV": null, "reflectance_percent": {"450 nm": 30, "550 nm": 37, "633 nm": 46, "650 nm": 47}, "permittivity_at_633_nm": {"ε1": 2.1, "ε2": 8.0}, "interband_ε2": {"0.5 eV": 23, "0.75 eV": 27, "1 eV": 8.9, "1.25 eV": 7.9, "1.5 eV": 6.2, "2 eV": 7.6, "3 eV": 7.1, "5 eV": 8.4}, "colour_CIELAB": {"L*": 67, "a*": 7, "b*": 10, "C*": 13}, "sunlight_absorbed_by_an_opaque_piece_percent": 57, "daylight_through_a_10_nm_film_percent": 54, "width_of_hyperbolic_range_eV": 0.13, "absorption_of_a_small_sphere_in_water_um2_per_um3": {"400 to 700 nm": 22, "700 to 1350 nm": 7.5}, "mean_interband_ε2_from_800_to_2500_nm": 14}, "ground_state": {"method": "r²SCAN+rVV10", "program": "dft", "energy_above_hull_meV_per_atom": 9, "magnetic_order": "none"}, "notes_on_the_results": {"notes": ["The free electrons' plasma energy is 2.79 eV (3.4 across c and 0.4 along c). The plasmon is given for light polarised across c, where the crystal conducts best. That polarisation's ε₁ first rises through zero at 1.49 eV, but with an ε₂ of 8.7 that is too damped to count as a plasmon. The lowest zero that is sharp, or has little loss, is the plasmon at 10.85 eV.", "Up to 8 eV, the mean ε₂ of the transitions between bands has local peaks of 11 at 1.7 eV, 7.5 at 2.8 eV and 8.8 at 5.1 eV. For light polarised across c, the ε₂ of the transitions between bands is already over 1 at 0.3 eV, the lowest energy that is looked at, so no onset is given. A clear window, in which it stays under 1 just above the plasmon, is looked for only where the plasmon lies under 5 eV.", "At 633 nm, by axis, ε is −3.8 + 8.2i across c and 14 + 7.6i along c. Depending on the polarisation, it reflects 51% across c and 37% along c, a contrast of 14 points.", "Between 0.5 and 5 eV, a small sphere of it in water absorbs with its most prominent peak at 2.29 eV, where its cross-section for each volume is 28 μm² per μm³ and ε is −1.1 + 5.2i for the polarisation that absorbs most. By 5 eV that cross-section has risen further, to 37. The sphere's plasmon needs ε₁ near −3.5 and a small ε₂.", "From 0.85 eV to 0.98 eV the crystal is hyperbolic: ε₁ is negative for one polarisation and positive for another, and in both larger in size than ε₂. The loss matters least at 0.92 eV, where ε is −20 + 18i across c and 10 + 0.33i along c. Its lower end is set by the negative ε₁, and just beyond it ε is −26 + 26i across c. Its upper end is set by the negative ε₁, and just beyond it ε is −15 + 15i across c."]}, "run_times": {"this_property": ["r²SCAN+rVV10 single point with independent-particle optics (6 atoms, 400 k-points, 77 empty bands): 44 min on 4 vCPUs (AMD EPYC)."]}}